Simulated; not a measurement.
{"formula": "BaRhPuS3", "space_group": "Cmcm", "property": "Bader charges", "method": {"name": "r²SCAN, with Bader's analysis of the density", "program": "our DFT code", "known_error": "In our tests on over 100 crystals, our DFT code's and VASP's mean charges of an element differed by 0.01 e in the median, and by about 0.3 e at most, in perchlorates, where our DFT code's match a calculation with all the electrons."}, "notes": ["Sites are numbered by element in the order of the structure's list, and are given only where an element's atoms differ by 0.05 e or more.", "A Bader charge is not an oxidation state: in a salt it's usually smaller, and in an alloy it also counts how the atoms share the space.", "Our own script averages the atoms' charges, and gives any maximum of the density on a bond between two like atoms of a non-metal or metalloid to those atoms.", "Electrons between the atoms, as in an electride, count as an atom's unless the density has a maximum there.", "The values leave out spin–orbit coupling.", "The remaining notes are on the crystal's structure and ground state.", "A partly filled 5f shell has several states in r²SCAN, and a calculation can end in one that is up to 0.1 eV per atom above the lowest, with another gap and another ranking of the magnetic orders. In our tests, r²SCAN's volumes for metals with moments on plutonium ran from 6% too small to 10% too large.", "The ground state's moments on plutonium are the spins alone, without the orbital moments that spin–orbit coupling brings. The real moments on plutonium, and their order, may be quite different, and in many such metals they vanish.", "DFT can miss strong correlation in the 5f bands of plutonium, so the real states at the Fermi level may be quite different.", "r²SCAN can give a metal moments that are too large, or that the real one lacks, and can choose the wrong order."], "caution": "The crystal's structure or ground state is in some doubt; see the notes after the results.", "structure": {"cell": {"a": 3.886, "b": 14.009, "c": 10.168}, "sites": [["Ba", "4c", 0, 0.2567, 0.25], ["Rh", "4c", 0, 0.526, 0.25], ["Pu", "4a", 0, 0, 0], ["S", "4c", 0, 0.9321, 0.25], ["S", "8f", 0, 0.3652, 0.5624]], "relaxed_in": "r²SCAN", "starting_structure": "a calculated one from the Alexandria database"}, "values": {"mean_charges_e": {"Ba": 1.45, "Rh": 0.0, "Pu": 1.77, "S": -1.08}, "charges_of_unlike_sites_e": {"S1": -0.96, "S2": -1.13}, "mean_basin_volumes_Å3": {"Ba": 25.7, "Rh": 18.4, "Pu": 18.6, "S": 25.2}}, "ground_state": {"method": "r²SCAN", "program": "our DFT code", "energy_above_hull_meV_per_atom": 68, "magnetic_order": "antiferromagnetic", "kind_of_order_is_decided_in_this_method": false}, "notes_on_the_results": {"notes": ["The remaining notes are on the crystal's structure and ground state.", "The magnetic order is undecided, since the lowest states are too close to rank with confidence."]}, "run_times": {"this_property": ["Our DFT code, r²SCAN single point with Bader charges (24 atoms, 216 k-points, spin-polarised): 2.0 min on 16 vCPUs (Intel Xeon)."]}}